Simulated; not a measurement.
{"formula": "Ca2NiCoN2", "space_group": "Pmmm", "property": "a calculation that gave no result", "of": {"calculation": "the electrons' response", "settings": {"functional": "hse06"}}, "method": {"name": "the electrons' response in HSE06, for the crystal as relaxed in r²SCAN", "program": "dft"}, "notes": ["The remaining notes are on the crystal's structure and ground state.", "r²SCAN can choose the wrong magnetic order, or give one to a crystal that really has none."], "caution": "The crystal's structure or ground state is in some doubt; see the notes after the results.", "structure": {"cell": {"a": 3.55, "b": 3.547, "c": 7.036}, "sites": [["Ca", "2q", 0, 0, 0.2486], ["Ni", "1f", 0.5, 0.5, 0], ["Co", "1h", 0.5, 0.5, 0.5], ["N", "1b", 0.5, 0, 0], ["N", "1g", 0, 0.5, 0.5]], "relaxed_in": "r²SCAN", "starting_structure": "a calculated one from the Open Quantum Materials Database"}, "ground_state": {"method": "r²SCAN", "program": "dft", "energy_above_hull_meV_per_atom": 0, "magnetic_order": "antiferromagnetic"}, "notes_on_the_results": {"notes": ["The electrons, or their response, did not reach self-consistency.", "The remaining notes are on the crystal's structure and ground state.", "In its magnetic order, a distortion shifts atoms by up to 0.01 Å, which is averaged out in the structure that is given.", "Calculated moments can open a gap as narrow as this crystal's in one that is really a metal, as r²SCAN's do in TaSe₂, though a real gap may also be wider."]}, "run_times": {"this_calculation": ["HSE06 single point (24 atoms, 3×3×3 k-mesh, spin-polarised): 42 s on 16 vCPUs (AMD EPYC).", "HSE06 DFPT permittivity and Born charges with their ground state, stopped by an error, 2 runs (24 atoms, 3×3×3 k-mesh, spin-polarised): 19 to 21 min each on 32 vCPUs (AMD EPYC).", "Together these used 22 vCPU-hours."]}}